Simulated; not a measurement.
{"formula": "V5RhPd4", "space_group": "P4/mmm", "property": "plasma frequency and Fermi velocity", "method": {"name": "r²SCAN", "program": "The DFT code and BoltzTraP2 26.3.1", "known_error": "In our tests on 28 metals, its plasma frequencies missed the measured ones by 13% in the median and were mostly too high, most of all in the magnets Fe and FeSn, at 1.7 and 2.6 times the measured."}, "notes": ["BoltzTraP2 interpolated the bands from 1296 irreducible k-points. The sums over the Fermi surface are at 300 K, without spin–orbit coupling. The plasma frequency is Drude's, unscreened. All electrons are taken to have one mean free path λ, which isn't calculated. Correlations that make electrons heavier are left out.", "These are the figures of the magnetic order that is given, and can change much with that order.", "The remaining notes are on the crystal's structure and ground state.", "r²SCAN can give a metal moments that are too large, or that the real one lacks, and can choose the wrong order."], "values": {"plasma_frequency_eV": 3.73, "rms_fermi_velocity_1e5_m_per_s": 3.13, "resistivity_times_mean_free_path_1e-16_ohm_m2": 12.1, "lowest_plasma_frequency_eV": 3.12, "highest_plasma_frequency_eV": 4.01, "resistivity_times_mean_free_path_along_best_axis_1e-16_ohm_m2": 10.3, "resistivity_times_mean_free_path_along_worst_axis_1e-16_ohm_m2": 18.4}, "structure": {"cell": {"a": 2.711, "c": 19.167}, "sites": [["V", "1a", 0, 0, 0], ["V", "2g", 0, 0, 0.2022], ["V", "2g", 0, 0, 0.4055], ["Rh", "1d", 0.5, 0.5, 0.5], ["Pd", "2h", 0.5, 0.5, 0.1012], ["Pd", "2h", 0.5, 0.5, 0.3032]], "relaxed_in": "r²SCAN", "starting_structure": "a calculated one from the Alexandria database"}, "ground_state": {"method": "r²SCAN", "program": "dft", "energy_above_hull_meV_per_atom": 73, "magnetic_order": "antiferromagnetic"}, "notes_on_the_results": {"notes": ["The plasma frequency is 4.01 eV in the ab plane and 3.12 along c, with a root mean square of 3.73. On their own k-mesh, these sums have 0.77 states per eV and atom at the Fermi level.", "The resistivity times λ is 10.3 × 10⁻¹⁶ Ω m² in the ab plane and 18.4 along c, with a harmonic mean of 12.1."]}, "run_times": {"this_property": ["r²SCAN single point with band energies, 18 runs (20 atoms, 392 k-points, spin-polarised): from 40 s (bands at 98 k-points) to 2.5 min (bands at 253 k-points) on 16 vCPUs, summing to 26 min.", "BoltzTraP2, band interpolation and Boltzmann transport, 5 runs (20 atoms, 40 bands): from 8 s (44 irreducible k-points) to 34 s (1,296 irreducible k-points) on 4 vCPUs (AMD EPYC), summing to 74 s.", "Together these used 6.9 vCPU-hours."]}}